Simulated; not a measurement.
{"formula": "BiFeO3", "space_group": "R3m", "property": "pair of antisites", "of": {"defect": "Bi and Fe on each other's sites", "charge": 0}, "method": {"name": "r²SCAN+U (U = 2.5 eV on Fe) supercell, relaxed in a fixed cell", "program": "dft", "known_error": "It wasn't checked against measurement; in seven tests a larger cell changed it by up to 0.34 eV, and may change it by more where the two atoms aren't neighbours or leave their sites."}, "notes": ["Only the neutral defect was calculated, though in a crystal with a gap a charged one may cost less.", "The values leave out spin–orbit coupling.", "The remaining notes are on the crystal's structure and ground state.", "A real form can lie above another if it is made at high pressure or temperature. DFT can also misrank two forms, as r²SCAN puts rutile above anatase, and hcp Co above bcc.", "In our tests on oxides, the gap in r²SCAN with a U missed measured ones by 0.5 eV on average, and was about as often too wide as too narrow.", "r²SCAN+U can choose the wrong magnetic order, or give one to a crystal that really has none."], "values": {"energy_to_exchange_two_nearby_atoms_eV": null}, "structure": {"cell": {"a": 5.625, "c": 7.113}, "sites": [["Bi", "3a", 0, 0, 0], ["Fe", "3a", 0, 0, 0.4245], ["O", "9b", 0.1575, 0.8425, 0.2181]], "relaxed_in": "r²SCAN+U (U = 2.5 eV on Fe)", "starting_structure": "a calculated one from the Materials Project"}, "ground_state": {"method": "r²SCAN+U", "program": "dft", "energy_above_hull_meV_per_atom": 23, "magnetic_order": "antiferromagnetic"}, "notes_on_the_results": {"notes": ["Its energy isn't settled. The crystal itself has a lower form, into which the defect lets it relax. With both atoms back on their own sites, the supercell of 80 atoms relaxes to 14 meV per atom under the crystal, or 1.14 eV in all. There O has moved furthest, by 0.34 Å, and to within 0.1 Å the space group is R3c. In a supercell of 80 atoms that repeats every 11.3 Å, the calculation gave 4.07 eV for the exchange of Bi–Fe (3.31 Å). The swap is set against the supercell relaxed without it, which lies 1.14 eV under the undistorted crystal. A lone swap's energy in this crystal may be very different, so nothing here counts as a value. A learned potential (PET-OMat) finds the crystal itself ready to distort, as DFT does, so DFT started from the undistorted crystal. Other minima weren't looked for, and one may be lower.", "The remaining notes are on the crystal's structure and ground state.", "Another structure of this formula, a measured one (COD 2102909) in space group R3c, lies 20 meV per atom below the crystal."]}, "run_times": {"this_property": ["The learned potential PET-OMat, relaxations of a supercell with an antisite pair (80 atoms, 2 defect positions): 51 s on 16 vCPUs (AMD EPYC).", "r²SCAN+U relaxation in a fixed cell, 3 runs (80 atoms, 9 k-points, spin-polarised): from 3.8 min (6 steps) to 4.3 min (10 steps) on 16 vCPUs, summing to 12 min.", "r²SCAN+U single point, 4 runs (80 atoms, spin-polarised): from 46 s (9 k-points) to 2.1 min (16 k-points) on 16 vCPUs (AMD EPYC), summing to 6.2 min.", "r²SCAN+U single point, 2 runs (10 atoms, spin-polarised): 9 s (72 k-points) and 11 s (128 k-points) on 4 vCPUs (AMD EPYC).", "Together these used 5.1 vCPU-hours.", "Its runs, timed or not, include those on the perfect crystal."]}}